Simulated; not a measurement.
{"series": "H that leaves one passivated site, to end in a nearby bond (at H120, a dangling bond on Si, backed by three Si) in a stack of Si₂N₂O on Si(001), by the charge", "what_changes": "the charge", "about": "These values are gathered from the members' own records, and the series may have further members that aren't given here. A pair of members is compared in the methods that have both. The methods disagree on it if two put it in opposite orders, each by more than any stated margin, and it's otherwise too close to tell if one is within that margin. Signs are counted likewise. A percentage is null where the mean size is within the margin. Agreement between methods doesn't show that they're right.", "quantities": [{"quantity": "the reverse barrier, in eV", "methods_and_checks": ["Plane-wave PAW DFT, with waves that fade out about a cutoff of 510 eV and end at 561, the one k-point (¼, ¼, ¼) and 0.01 eV of Gaussian smearing. A learned potential proposed each route, and r²SCAN and HSE06 each relaxed its ends and its elastic band, unless a member's note says otherwise. The other hybrids are single points on HSE06's path, and the other functionals on r²SCAN's. Each member has its own lowest route, so the partner atoms can differ, as well as what the series changes. A route has a start and an end. Each is this route's own local minimum, with the reactants or the products side by side, and their lowest form can lie well under it. Against 10 measured activation energies of H₂'s reaction with dangling bonds and of the H's loss, with zero-point terms, HSE06 was 0.35 eV off on average (16% of their size). That missed our marks, but beat predicting no change between like cases. The others' mean misses were: HISS 0.36 eV (17%), r²SCAN 0.39 eV (18%). At the Si and Ge of a channel, its barriers counted from H₂ in the gas were on average 0.33 eV too low (21%), and its energies to free an H atom 0.48 eV too high (18%). Some of the measured barriers count from H₂ dissolved in the oxide, which could move that first error by 0.1 eV (6%) either way. Those are all in Si, SiGe, SiC or SiO₂, and no other material's, passivant's or step's energy was checked."], "members": [{"member": "no added charge", "note": "It breaks Si8–H245 and Si9–Si16. It forms Si9–H245 and Si16–H245.", "HSE06": 0.56, "HISS": 0.65, "r²SCAN": 0.53, "RPBE": 0.47}, {"member": "+1", "note": "It breaks Si8–H245 and Si9–Si16. It forms Si9–H245 and Si16–H245. In r²SCAN another route's end, with the products placed otherwise, lies 0.08 eV under this one's, so the barrier from there is that much higher.", "HSE06": 0.44, "HISS": 0.56, "r²SCAN": 0.39}], "agreement": {"margin": 0.05, "all methods": {"on_each_member's_sign": {"agree": 2, "disagree": 0}, "on_each_pair's_order": {"agree": 1, "disagree": 0}}, "HISS against HSE06": {"on_each_member's_sign": {"agree": 2, "disagree": 0}, "on_each_pair's_order": {"agree": 1, "disagree": 0}, "mean_difference": 0.105, "mean_absolute_difference_as_percent_of_the_mean_size": 21.0, "mean_absolute_difference_in_changes_between_members_as_percent_of_their_mean_size": 25.0}, "r²SCAN against HSE06": {"on_each_member's_sign": {"agree": 2, "disagree": 0}, "on_each_pair's_order": {"agree": 1, "disagree": 0}, "mean_difference": -0.04, "mean_absolute_difference_as_percent_of_the_mean_size": 8.0, "mean_absolute_difference_in_changes_between_members_as_percent_of_their_mean_size": 16.7}}}, {"quantity": "the top's height over the separated reactants, with the site neutral, any molecule in the gas and any carrier at the band edge of Si, in eV", "methods_and_checks": ["Plane-wave PAW DFT, with waves that fade out about a cutoff of 510 eV and end at 561, the one k-point (¼, ¼, ¼) and 0.01 eV of Gaussian smearing. A learned potential proposed each route, and r²SCAN and HSE06 each relaxed its ends and its elastic band, unless a member's note says otherwise. The other hybrids are single points on HSE06's path, and the other functionals on r²SCAN's. Each member has its own lowest route, so the partner atoms can differ, as well as what the series changes. A route has a start and an end. Each is this route's own local minimum, with the reactants or the products side by side, and their lowest form can lie well under it. Against 10 measured activation energies of H₂'s reaction with dangling bonds and of the H's loss, with zero-point terms, HSE06 was 0.35 eV off on average (16% of their size). That missed our marks, but beat predicting no change between like cases. The others' mean misses were: HISS 0.36 eV (17%), r²SCAN 0.39 eV (18%). At the Si and Ge of a channel, its barriers counted from H₂ in the gas were on average 0.33 eV too low (21%), and its energies to free an H atom 0.48 eV too high (18%). Some of the measured barriers count from H₂ dissolved in the oxide, which could move that first error by 0.1 eV (6%) either way. Those are all in Si, SiGe, SiC or SiO₂, and no other material's, passivant's or step's energy was checked."], "members": [{"member": "no added charge", "note": "It breaks Si8–H245 and Si9–Si16. It forms Si9–H245 and Si16–H245.", "HSE06": 2.43, "HISS": 2.7, "r²SCAN": 2.35, "RPBE": 2.18}, {"member": "+1", "note": "It breaks Si8–H245 and Si9–Si16. It forms Si9–H245 and Si16–H245. In r²SCAN another route's end, with the products placed otherwise, lies 0.08 eV under this one's, so the barrier from there is that much higher.", "HSE06": 2.07, "HISS": 2.09, "r²SCAN": 2.21}], "agreement": {"margin": 0.05, "all methods": {"on_each_member's_sign": {"agree": 2, "disagree": 0}, "on_each_pair's_order": {"agree": 1, "disagree": 0}}, "HISS against HSE06": {"on_each_member's_sign": {"agree": 2, "disagree": 0}, "on_each_pair's_order": {"agree": 1, "disagree": 0}, "mean_difference": 0.145, "mean_absolute_difference_as_percent_of_the_mean_size": 6.4, "mean_absolute_difference_in_changes_between_members_as_percent_of_their_mean_size": 69.4}, "r²SCAN against HSE06": {"on_each_member's_sign": {"agree": 2, "disagree": 0}, "on_each_pair's_order": {"agree": 1, "disagree": 0}, "mean_difference": 0.03, "mean_absolute_difference_as_percent_of_the_mean_size": 4.9, "mean_absolute_difference_in_changes_between_members_as_percent_of_their_mean_size": 61.1}}}]}